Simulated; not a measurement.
{"formula": "Sn2Se3S", "space_group": "Pm", "property": "electronic permittivity and Born charges", "method": {"name": "HSE06 perturbation theory, with the ions held, on the structure from r²SCAN+rVV10", "program": "dft", "known_error": "In our tests of HSE06 on 19 crystals without moments, the electronic permittivity was typically 2% from the measured one, and at worst 35% too low."}, "notes": ["The indices and the reflectance, at normal incidence, hold well below the gap and above the vibrations, and the polarisability is by Clausius and Mossotti's relation. A single permittivity is a mean over directions, and the single index and the reflectance follow from the mean electronic permittivity. The principal indices are listed lowest first, and the birefringence is their spread.", "Tensors have x along a and y in the plane of a and b, and a Born tensor is that of the atom at its site's listed position, with a row for each direction of the field. An element's sites are numbered in the structure's order.", "The structure's stability wasn't tested in HSE06.", "The values leave out spin–orbit coupling."], "caution": "Some of these results are doubtful; see the notes after them.", "structure": {"cell": {"a": 6.179, "b": 3.786, "c": 6.551, "beta": 89.97}, "sites": [["Sn", "1a", 0, 0, 0], ["Sn", "1b", 0.0035, 0.5, 0.4957], ["Se", "1a", 0.2595, 0, 0.3298], ["Se", "1a", 0.7449, 0, 0.6635], ["Se", "1b", 0.2568, 0.5, 0.8321], ["S", "1b", 0.7692, 0.5, 0.1662]], "relaxed_in": "r²SCAN+rVV10", "starting_structure": "a calculated one from the Open Quantum Materials Database"}, "values": {"electronic_permittivity": 8.09, "refractive_index": 2.84, "principal_refractive_indices": [2.511, 2.991, 3.003], "birefringence": 0.493, "reflectance_below_the_gap": 0.23, "electronic_polarisability_Å3_per_formula_unit": 25.7, "electronic_permittivity_tensor": [[6.3, 0, 0.01], [0, 9.02, 0], [0.01, 0, 8.95]], "born_charges_e": [{"site": "Sn1", "mean": 4.1, "tensor": [[1.88, 0, 0.1], [0, 5.17, 0], [0.06, 0, 5.26]]}, {"site": "Sn2", "mean": 4.03, "tensor": [[1.88, 0, -0.1], [0, 5.16, 0], [-0.06, 0, 5.04]]}, {"site": "Se1", "mean": -1.95, "tensor": [[-0.82, 0, 0.04], [0, -2.46, 0], [0.04, 0, -2.57]]}, {"site": "Se2", "mean": -1.92, "tensor": [[-0.87, 0, -0.05], [0, -2.56, 0], [0.03, 0, -2.32]]}, {"site": "Se3", "mean": -2.05, "tensor": [[-0.94, 0, -0.04], [0, -2.66, 0], [-0.03, 0, -2.55]]}, {"site": "S", "mean": -2.21, "tensor": [[-1.14, 0, 0.05], [0, -2.64, 0], [-0.03, 0, -2.86]]}]}, "ground_state": {"method": "r²SCAN+rVV10", "program": "dft", "energy_above_hull_meV_per_atom": 6, "magnetic_order": "none"}, "notes_on_the_results": {"notes": ["Those differ slightly, which adds to the error of any difference between the runs, and can by itself fail a check.", "The field's first k-mesh was too coarse, so HSE06's response is from a finer one.", "Light that passes straight through the layers has indices of 2.991 and 3.003, which differ by 0.012.", "Where the gap without exact exchange is narrow or closed, as it is here, HSE06's electronic permittivity can be far off.", "The remaining notes are on the crystal's structure and ground state.", "At its size, the gap in r²SCAN+rVV10 is typically 20 to 40% too narrow, by our tests, and can be under half the real one."]}, "run_times": {"this_property": ["HSE06 single point (6 atoms, 48 k-points): 15 s on 16 vCPUs (Intel Xeon).", "HSE06 DFPT permittivity and Born charges with their ground state (6 atoms, 48 k-points): 9.6 min on 16 vCPUs (Intel Xeon).", "r²SCAN DFPT permittivity and Born charges with their ground state (6 atoms, 48 k-points): 2.1 min on 4 vCPUs (Intel Xeon).", "r²SCAN DFPT permittivity and Born charges with their ground state (6 atoms, 144 k-points, further k-points of its own for the field's response): 33 s on 16 vCPUs (AMD EPYC).", "HSE06 DFPT permittivity and Born charges with their ground state (6 atoms, 216 k-points, further k-points of its own for the field's response): 2.0 min on 32 vCPUs (AMD EPYC).", "Together these used 4.0 vCPU-hours."]}}